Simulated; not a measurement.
{"material": "amorphous SiO₂/largely crystalline HfO₂ with an oxide layer of 75% Zr and 25% Sn", "family": "dipole layers between amorphous silica and largely crystalline hafnia", "design": {"dopant": "Zr", "codopant": "Sn", "share": 25}, "added_cations_1e14_per_cm2": {"Sn": 1.81, "Zr": 5.44}, "method": "Learned potentials made this structure. NEP89 quenched the two films, and PET-MAD relaxed them, and then, with every mass set to 25 u, melted the middle of the stack at 5000 K, held it at 3200 K for 4.5 ps, cooled it to 1400 K in 9 ps and then to 100 K, and relaxed it. r²SCAN at 500 eV (PAW, Γ point, dipole correction) then relaxed it for up to 12 steps, towards 0.12 eV/Å. Atoms tagged 0 stayed where the potentials put them, and those tagged 2 moved as one body. The undoped stacks' and crystalline oxides' values were calculated beforehand in the DFT code, with the same PAW files. A threshold shift is the vacuum step of a blank, which is the same stack with a layer of HfO₂, less this stack's.", "check_against_measurements": "This method missed its check: for six elements, differences between mean shifts were 0.32 V off, where 0.25 was allowed and predicting no change gives 0.44. That supports a large change's direction, and not its size. The other quantities are unchecked. No measured shift was compared for Sn. No measured shift was compared for Zr.", "limits": "There is no silicon channel, gate metal or fixed charge, and the layer was put at the interface by hand. The potentials have no explicit long-range electrostatics. PET-MAD's energies favour large dipoles more than r²SCAN's do, so it probably exaggerates differences between layers. The slab's free faces can set its gap. The melt's height is fixed by an assumed volume for each oxide, which the added thickness mostly repeats.", "note": "This is one small glass. Its step scatters from glass to glass by 0.6 to 1.2 V, depending on the layer, so only the mean of many is a prediction. A state's shares are as the DFT code divides it among the atoms, and another division would give other shares.", "zero_of_the_shifts": "The blank only adds HfO₂ to HfO₂, which should shift nothing, yet its vacuum step lies 0.26 ± 0.05 V from that of the stack with no layer, for an unknown cause. So the zero of these shifts is unsure by about that much, and those from the blank were mostly more negative than the measured ones. This layer's mean shift is negative from the blank and positive from the stack with no layer, so the calculation doesn't show which way it moves a threshold.", "threshold_shift_of_all_cells_V": {"mean": -0.15, "standard_error": 0.069, "cells": 124, "mean_from_the_stack_with_no_layer": 0.107}, "r2SCAN": {"vacuum_step_hafnia_less_silica_eV": -1.952, "slab_gap_eV": 4.006, "highest_filled_state_shares": {"O": 0.95, "Si": 0.01, "Hf": 0.01, "Zr": 0.01, "Sn": 0.02}, "lowest_empty_state_shares": {"O": 0.5, "Si": 0.02, "Hf": 0.15, "Zr": 0.11, "Sn": 0.23}, "threshold_shift_V": 1.035, "largest_force_left_eV_per_angstrom": 0.092, "dopants": {"Sn": {"effective_coordination_number": 4.8, "oxygen_bond_angstrom": 2.014, "share_of_its_oxygens_on_Si": 0.22, "share_of_its_oxygens_on_Hf": 0.44}, "Zr": {"effective_coordination_number": 5.14, "oxygen_bond_angstrom": 2.083, "share_of_its_oxygens_on_Si": 0.24, "share_of_its_oxygens_on_Hf": 0.64}}, "Si_O_Si_bridges": 44, "oxygens_on_one_Si": 8, "O_O_bonds": 0}, "structure_from_the_learned_potentials": {"cell_angstrom": [10.5, 10.5, 30.0], "elements": "O O O O O O O O O O Si O O Si O Si O Si Si Si O O Si O Si Si O O O O O O O O O Si Si Si Si O O O O Si Si Si Si O O O O O O Si O Si Si Si O Si Si O O O Si O O O O O O O O O Hf O O Hf O O O O Hf Hf O Hf Hf O O O O O O O Hf Hf Hf O O O Hf O O O O Hf O O O O O Hf Hf O O O O Hf O O O Hf Hf O O Hf Hf O O O Hf O Hf O O Hf Hf O Hf O Hf O O O Zr Zr O Zr O Zr Zr O O O Sn O O Sn O O O O O O Zr O O O", "tags": "111111010110011001101100110001111110100000001100101011010100010101000000212212122222111121121111122112211112221212222211212122112222211111212211111111111111111111111111", "positions_angstrom": [[0.768, 8.956, 13.566], [4.739, 5.877, 16.234], [10.07, 9.778, 11.2], [10.08, 1.896, 11.001], [9.341, 7.056, 10.887], [10.24, 4.485, 10.852], [4.453, 9.65, 7.067], [6.665, 4.784, 17.574], [8.537, 1.467, 6.618], [2.973, 0.485, 17.119], [1.835, 9.114, 12.354], [7.376, 3.233, 5.305], [0.946, 4.693, 7.307], [3.686, 6.823, 12.502], [5.527, 0.168, 10.906], [6.876, 3.673, 9.229], [5.668, 2.308, 6.83], [6.703, 9.597, 11.282], [0.616, 3.117, 10.68], [7.638, 4.477, 6.346], [7.637, 4.72, 10.294], [6.964, 2.142, 9.713], [7.037, 1.801, 6.09], [3.736, 7.984, 9.126], [2.201, 4.31, 13.14], [9.444, 0.541, 10.375], [4.227, 7.091, 6.719], [0.634, 2.072, 6.898], [2.06, 8.692, 7.2], [9.532, 0.234, 14.738], [4.445, 4.874, 18.955], [4.627, 6.606, 11.196], [8.792, 8.36, 14.547], [3.238, 8.37, 12.648], [1.33, 8.07, 11.181], [10.15, 5.696, 7.331], [10.165, 9.263, 14.694], [1.544, 3.213, 7.636], [5.978, 0.838, 9.477], [6.539, 0.26, 5.713], [0.088, 8.867, 9.033], [5.784, 6.479, 8.696], [7.687, 3.846, 7.844], [4.573, 2.698, 7.956], [7.245, 8.866, 14.364], [5.095, 7.374, 9.869], [0.469, 8.68, 7.451], [9.09, 5.178, 6.206], [6.322, 8.335, 10.339], [5.279, 3.87, 8.871], [6.878, 10.275, 15.094], [10.352, 9.984, 6.675], [1.567, 3.225, 12.01], [4.793, 7.236, 15.368], [9.738, 0.863, 8.805], [10.378, 8.314, 10.55], [5.798, 6.813, 7.088], [9.103, 5.498, 10.317], [4.536, 1.378, 8.912], [9.944, 0.983, 7.205], [3.575, 8.362, 7.537], [7.913, 0.022, 10.656], [6.461, 5.6, 6.259], [2.566, 5.664, 12.339], [6.073, 9.755, 6.93], [4.4, 6.618, 13.917], [9.519, 5.755, 8.824], [6.605, 8.215, 6.778], [3.15, 3.108, 7.295], [6.627, 10.364, 8.346], [1.504, 2.949, 9.224], [10.481, 7.232, 6.933], [4.744, 1.25, 22.877], [2.97, 7.787, 20.773], [1.241, 7.971, 24.267], [1.239, 9.224, 22.684], [9.87, 5.831, 17.198], [6.49, 5.386, 23.167], [6.596, 0.662, 17.313], [1.244, 6.499, 22.879], [6.49, 4.011, 24.637], [8.238, 9.226, 22.684], [9.991, 5.388, 23.167], [4.743, 2.719, 24.269], [9.974, 7.822, 20.791], [1.281, 3.697, 20.551], [10.005, 1.037, 19.268], [6.546, 2.535, 20.696], [8.241, 6.502, 22.877], [10.095, 5.108, 21.047], [4.753, 2.281, 18.895], [1.244, 3.973, 22.687], [8.466, 4.961, 19.216], [6.472, 10.298, 21.016], [2.945, 6.336, 19.307], [1.23, 8.948, 20.612], [3.087, 0.998, 19.337], [2.993, 1.571, 24.695], [2.991, 4.012, 24.645], [1.457, 1.505, 14.818], [8.293, 3.6, 20.629], [9.986, 1.573, 24.694], [2.993, 6.823, 24.695], [10.136, 10.363, 20.989], [6.417, 5.074, 20.896], [4.917, 0.393, 16.022], [1.351, 2.166, 18.887], [6.49, 9.263, 24.642], [8.242, 1.254, 22.868], [4.741, 6.501, 22.875], [3.005, 2.532, 20.769], [9.989, 0.137, 23.168], [4.729, 3.635, 20.553], [6.49, 6.82, 24.694], [9.991, 6.822, 24.693], [4.747, 9.226, 22.682], [4.738, 3.974, 22.686], [2.991, 0.137, 23.167], [2.972, 10.341, 21.027], [1.345, 4.791, 14.443], [1.24, 1.249, 22.884], [4.777, 8.838, 20.592], [4.743, 7.97, 24.267], [1.433, 10.1, 18.93], [2.991, 9.264, 24.636], [8.241, 2.721, 24.263], [6.476, 0.99, 19.282], [4.755, 10.215, 19.105], [8.241, 3.978, 22.681], [6.496, 1.57, 24.692], [8.24, 7.971, 24.268], [9.99, 4.014, 24.638], [6.493, 0.134, 23.166], [6.486, 7.761, 20.812], [2.968, 5.085, 21.016], [9.998, 6.368, 19.312], [8.196, 8.866, 20.57], [8.371, 2.416, 18.728], [1.241, 2.722, 24.271], [3.45, 3.343, 13.56], [2.992, 5.384, 23.172], [9.986, 9.264, 24.639], [4.995, 2.347, 16.01], [1.202, 7.657, 18.952], [6.482, 6.246, 19.198], [2.084, 8.741, 17.181], [2.392, 6.676, 17.155], [1.212, 5.121, 16.428], [3.963, 8.549, 16.036], [8.608, 4.107, 17.267], [8.33, 0.992, 16.156], [6.318, 7.772, 15.118], [10.141, 0.875, 17.239], [0.538, 8.852, 16.061], [1.406, 1.948, 16.708], [2.143, 0.188, 12.088], [8.29, 10.343, 19.193], [2.847, 1.446, 13.451], [2.663, 3.678, 16.852], [4.749, 7.396, 19.008], [0.053, 3.456, 16.763], [8.048, 2.863, 15.812], [6.92, 9.07, 12.774], [4.294, 0.38, 14.193], [4.744, 4.027, 16.978], [10.037, 2.546, 20.706], [8.177, 7.441, 18.991], [1.243, 5.045, 19.032]]}, "structure_after_r2SCAN": {"cell_angstrom": [10.5, 10.5, 30.0], "elements": "O O O O O O O O O O Si O O Si O Si O Si Si Si O O Si O Si Si O O O O O O O O O Si Si Si Si O O O O Si Si Si Si O O O O O O Si O Si Si Si O Si Si O O O Si O O O O O O O O O Hf O O Hf O O O O Hf Hf O Hf Hf O O O O O O O Hf Hf Hf O O O Hf O O O O Hf O O O O O Hf Hf O O O O Hf O O O Hf Hf O O Hf Hf O O O Hf O Hf O O Hf Hf O Hf O Hf O O O Zr Zr O Zr O Zr Zr O O O Sn O O Sn O O O O O O Zr O O O", "tags": "111111010110011001101100110001111110100000001100101011010100010101000000212212122222111121121111122112211112221212222211212122112222211111212211111111111111111111111111", "positions_angstrom": [[1.209, 8.529, 13.45], [5.393, 5.394, 16.018], [10.208, 9.72, 11.238], [10.105, 1.835, 11.008], [9.419, 7.02, 10.91], [10.254, 4.429, 10.845], [4.453, 9.65, 7.067], [7.336, 4.299, 17.452], [8.537, 1.467, 6.618], [3.644, -0.015, 17.057], [2.154, 8.815, 12.181], [7.376, 3.233, 5.305], [0.946, 4.693, 7.307], [3.936, 6.481, 12.403], [5.653, 0.169, 10.954], [6.876, 3.673, 9.229], [5.668, 2.308, 6.83], [6.823, 9.541, 11.243], [0.626, 3.062, 10.669], [7.638, 4.477, 6.346], [7.656, 4.71, 10.293], [6.964, 2.136, 9.71], [7.037, 1.801, 6.09], [3.736, 7.984, 9.126], [2.499, 3.932, 12.998], [9.542, 0.459, 10.369], [4.227, 7.091, 6.719], [0.634, 2.072, 6.898], [2.06, 8.692, 7.2], [10.103, -0.284, 14.769], [5.138, 4.261, 18.851], [4.813, 6.314, 11.062], [9.249, 7.902, 14.318], [3.542, 8.045, 12.43], [1.472, 7.934, 10.991], [10.15, 5.696, 7.331], [10.652, 8.727, 14.618], [1.544, 3.213, 7.636], [5.978, 0.838, 9.477], [6.539, 0.26, 5.713], [0.088, 8.867, 9.033], [5.784, 6.479, 8.696], [7.687, 3.846, 7.844], [4.573, 2.698, 7.956], [7.715, 8.475, 14.157], [5.09, 7.335, 9.855], [0.469, 8.68, 7.451], [9.09, 5.178, 6.206], [6.268, 8.324, 10.349], [5.279, 3.87, 8.871], [7.437, 9.796, 15.064], [10.352, 9.984, 6.675], [1.614, 3.068, 11.943], [5.296, 6.783, 15.196], [9.738, 0.863, 8.805], [10.464, 8.264, 10.539], [5.798, 6.813, 7.088], [9.134, 5.469, 10.321], [4.536, 1.378, 8.912], [9.944, 0.983, 7.205], [3.575, 8.362, 7.537], [8.024, -0.086, 10.576], [6.461, 5.6, 6.259], [2.804, 5.346, 12.273], [6.073, 9.755, 6.93], [4.638, 6.263, 13.82], [9.519, 5.755, 8.824], [6.605, 8.215, 6.778], [3.15, 3.108, 7.295], [6.627, 10.364, 8.346], [1.504, 2.949, 9.224], [10.481, 7.232, 6.933], [5.464, 0.566, 22.806], [3.661, 7.144, 20.678], [1.961, 7.287, 24.195], [1.959, 8.541, 22.612], [10.524, 5.282, 17.153], [7.21, 4.703, 23.095], [7.161, 0.136, 17.272], [1.964, 5.816, 22.808], [7.21, 3.328, 24.565], [8.958, 8.543, 22.612], [10.711, 4.704, 23.095], [5.463, 2.035, 24.197], [10.672, 7.185, 20.742], [1.983, 3.072, 20.471], [10.688, 0.428, 19.211], [7.245, 1.901, 20.652], [8.961, 5.818, 22.805], [10.8, 4.459, 20.972], [5.438, 1.65, 18.877], [1.964, 3.29, 22.615], [9.138, 4.351, 19.152], [7.193, 9.642, 20.948], [3.649, 5.727, 19.21], [1.928, 8.318, 20.532], [3.785, 0.384, 19.286], [3.713, 0.888, 24.623], [3.711, 3.329, 24.574], [2.083, 1.018, 14.778], [8.981, 2.967, 20.552], [10.706, 0.889, 24.622], [3.713, 6.139, 24.623], [10.827, 9.717, 20.907], [7.118, 4.429, 20.825], [5.523, -0.053, 15.902], [2.05, 1.576, 18.847], [7.21, 8.579, 24.57], [8.962, 0.571, 22.797], [5.461, 5.818, 22.804], [3.7, 1.897, 20.728], [10.709, -0.547, 23.096], [5.416, 3.015, 20.47], [7.21, 6.137, 24.622], [10.711, 6.139, 24.621], [5.467, 8.542, 22.61], [5.458, 3.291, 22.614], [3.711, -0.547, 23.095], [3.664, 9.689, 20.961], [1.84, 4.336, 14.432], [1.96, 0.566, 22.812], [5.475, 8.196, 20.516], [5.463, 7.287, 24.195], [2.135, 9.485, 18.848], [3.711, 8.58, 24.564], [8.961, 2.037, 24.191], [7.144, 0.374, 19.239], [5.439, 9.591, 19.066], [8.961, 3.295, 22.609], [7.216, 0.886, 24.62], [8.96, 7.288, 24.196], [10.71, 3.331, 24.566], [7.213, -0.549, 23.094], [7.201, 7.126, 20.742], [3.69, 4.447, 20.926], [10.693, 5.751, 19.263], [8.905, 8.25, 20.484], [9.039, 1.799, 18.661], [1.961, 2.039, 24.199], [3.784, 2.928, 13.196], [3.712, 4.701, 23.1], [10.706, 8.58, 24.568], [5.65, 1.893, 15.875], [1.86, 7.051, 18.876], [7.199, 5.645, 19.146], [2.644, 8.173, 17.069], [3.067, 6.136, 17.073], [1.851, 4.593, 16.394], [4.519, 8.06, 15.963], [9.265, 3.55, 17.191], [8.948, 0.414, 16.213], [6.773, 7.317, 14.777], [10.857, 0.298, 17.199], [1.058, 8.218, 15.947], [2.078, 1.418, 16.668], [2.495, -0.113, 11.987], [8.98, 9.729, 19.08], [3.393, 1.0, 13.341], [3.338, 3.171, 16.772], [5.46, 6.782, 18.934], [0.717, 2.91, 16.778], [8.702, 2.267, 15.803], [7.276, 8.909, 12.649], [4.848, -0.052, 14.076], [5.421, 3.58, 16.818], [10.73, 1.917, 20.642], [8.888, 6.844, 18.924], [1.941, 4.45, 18.961]]}, "run_times": ["melt and quench of 2 cells with the learned potential PET-MAD, 64 runs (168 atoms): 4,384 to 7,392 s each on 4 vCPUs (AMD EPYC).", "r²SCAN relaxation, 128 runs (168 atoms): 112 to 1,447 s each on 16 vCPUs (AMD EPYC, Intel Xeon).", "HSE06 single point, 4 runs (168 atoms): 461 to 690 s each on 16 vCPUs (AMD EPYC, Intel Xeon)."]}